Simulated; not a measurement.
{"formula": "Rb2MnCl6", "space_group": "Fm-3m", "property": "infrared spectrum", "method": {"name": "r²SCAN+U+rVV10 (U = 1.7 eV on Mn), from the harmonic vibrations at Γ and the Born charges, with those charges from Berry phases, and with the electronic permittivity in HSE06", "program": "dft", "known_error": "In our tests of r²SCAN on 200 measured infrared and Raman lines of 41 crystals, half of the frequencies were within 1.6% and nine in ten within 7%, soft ones worst, but no intensity was compared with a measurement; none of those tests was on a magnet."}, "notes": ["In our tests HSE06's electronic permittivity was 5% below the measured one in MnO, and 7 to 25% below PBEsol+U's in four oxides.", "By symmetry, the optical modes are A1g + Eg + 2T2g, seen in Raman spectra alone; 3T1u, seen in infrared spectra alone; and T1g + T2u, seen in neither.", "Only a few kinds of bond are examined in naming a mode's motion, so it may also stretch others.", "The magnetic order has less symmetry than the atoms, and the modes are averaged over its domains, so any splitting that it causes is left out.", "The lines are at their harmonic, transverse frequencies. Stability away from Γ wasn't calculated. Intensities are areas, averaged over directions and for a mole of the formula as it's written. A relative one has the largest as 100, and is null where symmetry forbids the line. Only the main shares of the kinetic energy are given.", "The remaining notes are on the crystal's structure and ground state.", "In our tests on five chlorides and bromides, the gap in r²SCAN with a U was up to 1.5 eV too narrow.", "r²SCAN+U+rVV10 can choose the wrong magnetic order, or give one to a crystal that really has none."], "structure": {"cell": {"a": 9.758}, "sites": [["Rb", "8c", 0.25, 0.25, 0.25], ["Mn", "4a", 0, 0, 0], ["Cl", "24e", 0.235, 0, 0]], "relaxed_in": "r²SCAN+U+rVV10 (U = 1.7 eV on Mn)", "starting_structure": "a measured one from the Crystallography Open Database"}, "values": {"infrared_active_lines": 3, "strongest_line_cm-1": 349, "its_intensity_km_per_mol": 665, "total_intensity_km_per_mol": 837, "highest_polar_longitudinal_frequency_cm-1": 369, "lines": [{"frequency_cm-1": 64, "symmetry": "T1g", "relative_intensity": null, "raman_active": false, "kinetic_energy": "Cl 100%", "motion": "turns MnCl₆ groups"}, {"frequency_cm-1": 69, "symmetry": "T2g", "relative_intensity": null, "raman_active": true, "kinetic_energy": "Rb 98%"}, {"frequency_cm-1": 85, "symmetry": "T1u", "relative_intensity": 26, "raman_active": false, "kinetic_energy": "Rb 60%, Cl 29%"}, {"frequency_cm-1": 139, "symmetry": "T2u", "relative_intensity": null, "raman_active": false, "kinetic_energy": "Cl 100%", "motion": "bends MnCl₆ groups"}, {"frequency_cm-1": 189, "symmetry": "T2g", "relative_intensity": null, "raman_active": true, "kinetic_energy": "Cl 98%", "motion": "bends MnCl₆ groups"}, {"frequency_cm-1": 205, "symmetry": "T1u", "relative_intensity": 0, "raman_active": false, "kinetic_energy": "Cl 83%, Mn 17%", "motion": "bends MnCl₆ groups"}, {"frequency_cm-1": 238, "symmetry": "Eg", "relative_intensity": null, "raman_active": true, "kinetic_energy": "Cl 100%", "motion": "stretches Mn–Cl antisymmetrically"}, {"frequency_cm-1": 294, "symmetry": "A1g", "relative_intensity": null, "raman_active": true, "kinetic_energy": "Cl 100%", "motion": "stretches Mn–Cl symmetrically"}, {"frequency_cm-1": 349, "symmetry": "T1u", "relative_intensity": 100, "raman_active": false, "kinetic_energy": "Mn 60%, Cl 40%", "motion": "stretches Mn–Cl antisymmetrically"}]}, "ground_state": {"method": "r²SCAN+U+rVV10", "program": "dft", "energy_above_hull_meV_per_atom": 0, "magnetic_order": "antiferromagnetic"}, "notes_on_the_results": {"notes": ["The Born charges, as means over directions and each element's atoms, are 1.24 for Rb, 2.25 for Mn and −0.79 for Cl. A line's dipole needn't follow from the mean Born charges, since their principal values run from −1.58 to −0.39 for Cl. A flat surface's strongest phonon polariton, at which the permittivity is −1, lies at 365 cm⁻¹."]}, "run_times": {"this_property": ["r²SCAN+U+rVV10 finite-difference Γ-point phonons with their ground state (18 atoms, 64 k-points, spin-polarised): 1.8 min on 16 vCPUs (AMD EPYC).", "r²SCAN+U+rVV10 single point with Berry-phase polarisation, 11 runs (18 atoms, 144 k-points, spin-polarised): 7 to 61 s each on 16 vCPUs (AMD EPYC), summing to 5.9 min.", "HSE06 single point (18 atoms, 36 k-points, spin-polarised): 42 s on 16 vCPUs (AMD EPYC).", "HSE06 DFPT permittivity and Born charges with their ground state (18 atoms, 36 k-points, further k-points of its own for the field's response, spin-polarised): 5.0 min on 32 vCPUs (AMD EPYC).", "Together these used 4.9 vCPU-hours."]}}